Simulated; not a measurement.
{"title": "Diffusion of Sc through W, by vacancies", "series": ["Guests in W, on the host's site", "Sc in elemental metals, on the host's site"], "method": "Plane-wave PAW DFT in our DFT code, in a neutral periodic cell of the ideal crystal, of fixed size, at 0 K, with no zero-point energy or spin–orbit coupling. The learned potential PET-OMat-S 1.0 proposed starting structures, and gives none of the values. r²SCAN relaxed them with quicker settings: a 2×2×2 k-mesh, a smearing of 0.2 eV, coarser grids, larger cores for a host's late metals, and plane waves that fade out around 390 eV. r²SCAN's energies are single points at those structures, on a 5×5×5 mesh (interpolated from a coarser one) with that cutoff at 390 eV and a search for lower electronic and magnetic states, and are extrapolated from a smearing of 0.1 eV to none. PBEsol, RPBE and optB86b-vdW gave single points on the coarse mesh, with spin only where r²SCAN has moments and with those structures stretched to each one's own lattice, and take r²SCAN's correction for the mesh.", "search": "The potential found 4 forms and tried 17 paths between them. r²SCAN then made 4 relaxations, screened the saddles that could matter by single points, and made 2 climbing-image elastic bands, from bent starts. No saddle's vibrations were calculated. The search allows one vacancy, within 5.0 Å of the guest, and at most one host atom on a wrong site, so it leaves out clusters of vacancies. This is diffusion through the perfect lattice, while in a real film grain boundaries are often much faster.", "definitions": "The migration barrier is the highest saddle of the lowest path found on which the guest can travel without end, over the defect's lowest form. The pair has to travel as a whole, so the vacancy must also get round the guest, or leave it and come back. A binding energy is positive where the two attract. The activation energies are the highest saddle over the lone guest on its site, with and without the cost of making the vacancy, and hold at low temperature while few guests are paired. But where a vacancy costs less than the binding energy, most guests on these sites are paired in equilibrium, so the one with equilibrium vacancies counts from the pair, and equals the migration barrier. Clusters aren't allowed for. A guest that prefers another sort of site has to pay that difference too. A removed host atom joins the host. A relaxation volume is by how much the defect would swell a free crystal, and directions are on the conventional cell's three axes.", "known_errors": "Against measurements, the main method's activation energies were 7% off on average (0.23 eV, and at worst 32% too low, for Pt in Pt) for self-diffusion in 9 metals, and 6% off on average (0.22 eV, and at worst 17% too high, for Al in Zr) for 14 solutes in Ni, W, Ti and Zr. Differences between guests in one host were off by 0.28 eV, which is 74% of their mean size, and 10 of the 11 over 0.3 eV had the right sign. That misses our mark for the differences. The barrier wasn't checked apart from the other terms. In tests, a final mesh 1.6 times as dense moved 9 barriers by 0.01 eV on average (0.4% of their size, and 0.03 eV at most), and 21 vacancies' formation energies by 0.03 eV on average (1.4% of their size, and 0.13 eV at most). Cells of twice the size moved 14 barriers by 0.09 eV on average (3.0% of their size, and 0.39 eV at most), and 12 vacancies' formation energies by 0.07 eV on average (2.3% of their size, and 0.29 eV at most). VASP in our DFT code's place moved 7 barriers by 0.01 eV on average (0.3% of their size, and 0.02 eV at most), and 4 vacancies' formation energies by 0.01 eV on average (0.3% of their size, and 0.02 eV at most). The search can miss a lower path or form. Of 53 routes that a test searched again, twice as hard and with other potentials, 4 ended with a saddle or a resting form over 0.1 eV lower, and 2 with one that much higher, by up to 23% of the barrier. Binding energies are less sure in proportion. The denser mesh moved 7 of them by 0.03 eV on average (9% of their size, and 0.06 eV at most), and the larger cells moved 10 by 0.04 eV (10%, and 0.14 eV at most).", "host": {"name": "W", "structure": "body-centred cubic", "space_group": "Im-3m (229)", "r²SCAN lattice constants, Å": [3.169, 3.169, 3.169], "r²SCAN bulk modulus, GPa": 319, "supercell": "108 sites, at least 13.44 Å from their images"}, "values": {"migration barrier, eV": {"r²SCAN": 1.89, "PBEsol": 1.77, "RPBE": 1.68, "optB86b-vdW": 1.73}, "vacancy's formation energy, eV": {"r²SCAN": 3.61, "PBEsol": 3.41, "RPBE": 3.24, "optB86b-vdW": 3.27}, "activation energy with equilibrium vacancies, eV": {"r²SCAN": 5.4, "PBEsol": 5.15, "RPBE": 4.84, "optB86b-vdW": 4.99}, "binding energy of the lowest pair, eV": {"r²SCAN": 0.1, "PBEsol": 0.04, "RPBE": 0.09, "optB86b-vdW": 0.02}, "activation energy at a fixed concentration of vacancies, eV": {"r²SCAN": 1.79, "PBEsol": 1.73, "RPBE": 1.6, "optB86b-vdW": 1.71}, "r²SCAN binding energy of a pair 4.48 Å apart, partly with the quicker settings, eV": -0.08, "the path's highest hop that moves the guest": {"in which": "the guest moves 2.33 Å", "its top over the lowest pair, eV": {"r²SCAN": 0.88, "PBEsol": 0.86, "RPBE": 0.79, "optB86b-vdW": 0.87}}, "directions": "That barrier is for travel in all three dimensions.", "agreement": "r²SCAN, PBEsol, RPBE and optB86b-vdW put the migration barrier from 1.68 to 1.89 eV, a spread of 11% of r²SCAN's value."}, "rates": {"about": "Each is log₁₀ of a rate in s⁻¹, as ν exp(−E/kT) with that functional's energy. ν is 2.6 THz, the frequency in a sine-shaped well of the limiting hop's r²SCAN height, length and mass. That leaves out the entropy and the number of equivalent hops, which can add two or more decades, and an error of 0.1 eV is 0.75 decades at 400 °C.", "one pair's passages over the highest saddle": {"100 °C": {"r²SCAN": -13.0, "PBEsol": -11.5, "RPBE": -10.3, "optB86b-vdW": -11.0}, "400 °C": {"r²SCAN": -1.7, "PBEsol": -0.8, "RPBE": -0.2, "optB86b-vdW": -0.6}, "800 °C": {"r²SCAN": 3.6, "PBEsol": 4.1, "RPBE": 4.5, "optB86b-vdW": 4.3}}, "one guest atom's, with equilibrium vacancies": {"100 °C": {"r²SCAN": -60.5, "PBEsol": -57.1, "RPBE": -52.9, "optB86b-vdW": -55.0}, "400 °C": {"r²SCAN": -28.0, "PBEsol": -26.1, "RPBE": -23.8, "optB86b-vdW": -24.9}, "800 °C": {"r²SCAN": -12.9, "PBEsol": -11.7, "RPBE": -10.3, "optB86b-vdW": -11.0}}}, "the lowest form, in r²SCAN": {"form": "The guest is on a site of W, 0.21 Å from its centre. Empty site: W (2.5 Å from the guest).", "guest's nearest atoms' distances, Å": {"W": [2.76, 2.76, 2.76, 2.84, 2.84, 2.84, 2.96, 3.06, 3.06, 3.06, 3.27, 3.27, 3.28]}, "guest's Bader charge, e": 1.44, "guest's Bader volume, Å³": 9.9, "guest's moment, μB": 0.0, "relaxation volume, Å³": -1.9, "atoms around the guest (x y z from it, Å)": "W -1.51 -1.51 1.74; W -1.51 1.74 -1.51; W 1.74 -1.51 -1.51; W 1.71 -1.49 1.71; W 1.71 1.71 -1.49; W -1.49 1.71 1.71; W 1.71 1.71 1.71; W -3.06 0.12 0.12; W 0.13 -3.06 0.12; W 0.13 0.12 -3.06; W 0.12 0.12 3.27; W 0.12 3.27 0.12; W 3.27 0.12 0.12"}, "the highest saddle, in r²SCAN": {"on a hop in which": "an atom of W moves 2.65 Å", "that atom's nearest atoms' distances, Å": {"W": [2.66, 2.67, 2.67, 2.72, 2.72, 2.72, 3.22, 3.22], "Sc": [3.16]}, "guest's nearest atoms' distances, Å": {"W": [2.75, 2.77, 2.77, 2.81, 2.81, 2.82, 2.87, 3.11, 3.15, 3.15, 3.16, 3.21, 3.22, 3.22]}, "guest's Bader charge, e": 1.42, "guest's Bader volume, Å³": 9.6, "guest's moment, μB": 0.0, "relaxation volume, Å³": -1.3, "atoms around the guest (x y z from it, Å)": "W -1.55 -1.67 -1.55; W -1.56 1.57 1.67; W 1.67 1.56 -1.56; W 1.67 -1.66 -1.54; W -1.54 -1.66 1.67; W 1.66 1.55 1.66; W 1.66 -1.64 1.66; W 0.05 3.11 0.05; W -3.14 -0.08 0.12; W 0.12 -0.09 -3.15; W -2.13 0.92 -2.14; W 0.06 -3.20 0.06; W 0.06 -0.05 3.22; W 3.22 -0.05 0.06"}, "path": {"about": "Energies here are r²SCAN's with the quicker settings, over form A, which is the lowest with the final ones. These hops can be repeated without end, and each round advances the guest by 1.58 Å along [0 0 1] on average.", "forms": {"A": {"energy, eV": 0.0, "form": "The guest is on a site of W, 0.21 Å from its centre. Empty site: W (2.5 Å from the guest)."}, "B": {"energy, eV": 0.18, "form": "The guest is on a site of W, 0.01 Å from its centre. Empty site: W (4.5 Å from the guest)."}}, "hops": [{"from": "A", "to": "B", "in which": "an atom of W moves 2.65 Å", "top, eV": 1.86}, {"from": "B", "to": "A", "in which": "an atom of W moves 2.65 Å", "top, eV": 1.86}, {"from": "A", "to": "A", "in which": "the guest moves 2.33 Å", "top, eV": 0.88}]}, "run_times": ["r²SCAN relaxation of the perfect supercell, in our DFT code (108 atoms): 88 s on 16 vCPUs (AMD EPYC).", "r²SCAN single points at the full cutoff, on the fine mesh with a search for lower electronic states, and on the coarse mesh, in our DFT code, 2 runs (107 to 108 atoms): 677 to 700 s each on 16 vCPUs (AMD EPYC).", "single points in PBEsol, RPBE, optB86b-vdW, in our DFT code, 4 runs (107 to 108 atoms): 167 to 523 s each on 8 vCPUs (AMD EPYC).", "relaxations of a reference crystal or molecule in each functional, in our DFT code, 4 runs (1 to 2 atoms): 4 to 11 s each on 8 vCPUs (AMD EPYC).", "a search for forms and paths with the learned potential PET-OMat-S 1.0, which only proposes structures (107 atoms): 146 s on 8 vCPUs (AMD EPYC).", "a stretch of the search for the lowest path, which is many r²SCAN relaxations and elastic bands, in our DFT code (107 atoms): 1,153 s on 16 vCPUs (AMD EPYC).", "r²SCAN single points at the full cutoff, on the fine mesh with a search for lower electronic states, and on the coarse mesh, in our DFT code, 4 runs (107 to 108 atoms): 35 to 41 s each on one H100.", "a search for single sites' forms with the learned potential PET-OMat-S 1.0, which only proposes structures, 2 runs (107 to 108 atoms): 45 to 94 s each on 4 vCPUs (AMD EPYC).", "r²SCAN relaxations of one site, in our DFT code, 2 runs (107 to 108 atoms): 94 to 191 s each on 8 vCPUs (AMD EPYC)."]}